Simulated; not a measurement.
{"formula": "Mg3In4Ga", "space_group": "I4/mmm", "property": "orbital make-up of the electronic states", "method": {"name": "r²SCAN, with Löwdin's projections of the states", "program": "our DFT code", "known_error": "In our tests on 61 crystals, our DFT code and VASP agreed within 0.05 eV on a centre and 1 point on a share nine times in ten, but another choice of orbitals often changes a share by 10 to 60% of itself, and typically moves a centre by 0.1 eV, or by 0.3 for an early metal's d and 0.7 for a metal's p."}, "notes": ["Our DFT code projects the states on free atoms' orbitals, made orthogonal by Löwdin's method, and our own script averages over energy, so counts and shares are approximate.", "A shell's centre is the mean energy of the middle 80% of its filled states, over all its element's atoms, and its marks are the means around their 10% and 90% points. Its count includes its share of the bonds, so a formally empty shell has one too.", "Energies are from the Fermi level, and states are counted down to −17 eV. A shell may have gaps between its marks, so its centre is a mean and needn't be a level. Weight in a distant band can pull a mark far out, and the centre too.", "Densities of states are of both spins, and are converged to about 5%, except beside narrow peaks and in dips. Those at the Fermi level are averaged over about 0.1 eV, so beside a steep edge they take in its tail.", "The rest of the states lies in shells that aren't named, such as most elements' outer s, or in no orbital, as between the atoms. Most metals' empty p shells aren't projected on, so their neighbours' counts and shares take in part of that weight.", "These states are calculated without spin–orbit coupling, which would split In 5p."], "values": {"filled_shells": {"In 5s": {"electrons_per_atom": 1.4, "centre_eV": -5.26, "lower_mark_eV": -8.7, "upper_mark_eV": -1.3}, "In 5p": {"electrons_per_atom": 2.4, "centre_eV": -3.27, "lower_mark_eV": -7.3, "upper_mark_eV": -0.6}, "Ga 4s": {"electrons_per_atom": 1.5, "centre_eV": -5.09, "lower_mark_eV": -8.9, "upper_mark_eV": -0.8}, "Ga 4p": {"electrons_per_atom": 2.1, "centre_eV": -3.51, "lower_mark_eV": -7.7, "upper_mark_eV": -0.7}}, "states_at_the_fermi_level_per_eV_per_atom": 0.4, "mean_states_per_eV_per_atom_in_ranges_from_the_fermi_level": {"−1.5 to 0 eV": 0.38, "−0.3 to 0 eV": 0.39, "0 to 0.3 eV": 0.4, "0 to 1.5 eV": 0.4}, "shares_at_the_fermi_level_percent": {"In 5p": 51, "In 5s": 15, "Ga 4p": 7, "Ga 4s": 7, "the rest": 19}, "states_at_the_fermi_level_per_eV_per_atom_of_its_element": {"In 5s": 0.12, "In 5p": 0.41, "Ga 4s": 0.22, "Ga 4p": 0.23}}, "structure": {"cell": {"a": 4.528, "c": 17.592}, "sites": [["Mg", "2a", 0, 0, 0], ["Mg", "4e", 0, 0, 0.2488], ["In", "8g", 0, 0.5, 0.1251], ["Ga", "2b", 0, 0, 0.5]], "relaxed_in": "r²SCAN", "starting_structure": "a calculated one from the Alexandria database"}, "ground_state": {"method": "r²SCAN", "program": "our DFT code", "energy_above_hull_meV_per_atom": 51, "magnetic_order": "none"}, "notes_on_the_results": {"notes": ["Within 1.5 eV of the Fermi level the density of states, per eV and atom and averaged over about 0.1 eV, is highest (0.43) at +1.40 eV. Within 1.5 eV of the Fermi level it is lowest (0.34) at −0.50 eV.", "The remaining notes are on the crystal's structure and ground state.", "The crystal's relaxation began in space group C2/m with 8 atoms in the primitive cell, and ended within 0.03 Å of the higher symmetry of space group I4/mmm."]}, "run_times": {"this_property": ["Our DFT code, r²SCAN single point with density of states (8 atoms, 8×8×8 k-mesh, 15×15×15 k-mesh for the density of states): 48 s on 16 vCPUs (AMD EPYC)."]}}